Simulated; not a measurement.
{"formula": "La2Co3Ni", "space_group": "R-3m", "property": "orbital make-up of the electronic states", "method": {"name": "r²SCAN, with Löwdin's projections of the states", "program": "our DFT code", "known_error": "In our tests on 61 crystals, our DFT code and VASP agreed within 0.05 eV on a centre and 1 point on a share nine times in ten, but another choice of orbitals often changes a share by 10 to 60% of itself, and typically moves a centre by 0.1 eV, or by 0.3 for an early metal's d and 0.7 for a metal's p."}, "notes": ["Our DFT code projects the states on free atoms' orbitals, made orthogonal by Löwdin's method, and our own script averages over energy, so counts and shares are approximate.", "A shell's centre is the mean energy of the middle 80% of its filled states, over all its element's atoms, and its marks are the means around their 10% and 90% points. Its count includes its share of the bonds, so a formally empty shell has one too.", "Energies are from the Fermi level, and states are counted down to −12 eV, or −17 for La 5d. A shell may have gaps between its marks, so its centre is a mean and needn't be a level. Weight in a distant band can pull a mark far out, and the centre too.", "Densities of states are of both spins, and are converged to about 5%, except beside narrow peaks and in dips. Those at the Fermi level are averaged over about 0.1 eV, so beside a steep edge they take in its tail.", "The rest of the states lies in shells that aren't named, such as most elements' outer s, or in no orbital, as between the atoms. Most metals' empty p shells aren't projected on, so their neighbours' counts and shares take in part of that weight.", "The d shell of La is wide enough to take in part of the neighbours' states, so its weight in the filled states and at the Fermi level can be too high.", "The f shell of La is empty in the free atom, so its count is mixed in from other states, and its weight in the filled states and at the Fermi level depends much on the projection.", "The remaining notes are on the crystal's structure and ground state.", "r²SCAN puts the magnetic metals Cr, Fe and Co too low in energy beside many of their compounds, so one that has been made can seem unstable, most of all where that element is among its competing phases.", "r²SCAN can give a metal moments that are too large, or that the real one lacks, and can choose the wrong order."], "values": {"filled_shells": {"La 5d": {"electrons_per_atom": 2.6, "centre_eV": -2.71, "lower_mark_eV": -4.9, "upper_mark_eV": -0.8}, "La 4f": {"electrons_per_atom": 0.3, "centre_eV": -1.87, "lower_mark_eV": -3.5, "upper_mark_eV": -0.5}, "Co 3d": {"electrons_per_atom": 7.8, "centre_eV": -2.41, "lower_mark_eV": -3.9, "upper_mark_eV": -1.0}, "Ni 3d": {"electrons_per_atom": 8.9, "centre_eV": -2.0, "lower_mark_eV": -3.0, "upper_mark_eV": -1.1}}, "states_at_the_fermi_level_per_eV_per_atom": 0.57, "mean_states_per_eV_per_atom_in_ranges_from_the_fermi_level": {"−1.5 to 0 eV": 1.01, "−0.3 to 0 eV": 0.46, "0 to 0.3 eV": 0.81, "0 to 1.5 eV": 1.07}, "shares_at_the_fermi_level_percent": {"Co 3d": 43, "La 5d": 25, "Ni 3d": 8, "La 4f": 5, "the rest": 19}, "states_at_the_fermi_level_per_eV_per_atom_of_its_element": {"La 5d": 0.42, "La 4f": 0.08, "Co 3d": 0.5, "Ni 3d": 0.29}}, "structure": {"cell": {"a": 5.001, "c": 13.966}, "sites": [["La", "6c", 0, 0, 0.382], ["Co", "9d", 0.5, 0, 0.5], ["Ni", "3a", 0, 0, 0]], "relaxed_in": "r²SCAN", "starting_structure": "a guess, made by putting other elements into another crystal's structure, and relaxing or resizing it with learned potentials"}, "ground_state": {"method": "r²SCAN", "program": "our DFT code", "energy_above_hull_meV_per_atom": 63, "magnetic_order": "antiferromagnetic"}, "notes_on_the_results": {"notes": ["Within 1.5 eV of the Fermi level the density of states, per eV and atom and averaged over about 0.1 eV, is highest (2.09) at the lower end of that range. Within 1.5 eV of the Fermi level it is lowest (0.17) at −0.45 eV."]}, "run_times": {"this_property": ["Our DFT code, r²SCAN single point with density of states (12 atoms, 8×8×8 k-mesh, 15×15×15 k-mesh for the density of states, spin-polarised): 68 s on 16 vCPUs (AMD EPYC)."]}}